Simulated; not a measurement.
{"step": "SiFI3* → SiFI2* + I*", "face": "Mo₃Si(110)", "about": "Part of a network of reactions for the thermal atomic layer deposition of Mo3Si on itself. The slab was cut from the crystal at rev-vdW-DF2's lattice (a = 4.891 Å), and is 6.7 Å thick, with its lowest 44% of atoms held and Si outermost. In rev-vdW-DF2 it had the lowest surface energy of 15 endings of 5 low-index faces that aren't polar, each in its smallest cell, at chemical potentials midway between those of the film's equilibria with its two neighbouring solids. In rev-vdW-DF2's tests of this slab with Cl, CO and an adatom, a finer k-mesh than the energies' moved an energy of adsorption by up to 0.008 eV (0.5%), a wider cell (where the site was the same) by 0.005 eV (0.3%), and more held layers by 0.05 eV (3.1%), where the percentages are of those energies' mean size.", "method": "Plane-wave PAW DFT in our DFT code. rev-vdW-DF2 made the structures and vibrations, from starts that learned potentials proposed, and r²SCAN+rVV10, optB88-vdW and RPBE are single points on those structures. optB88-vdW is close kin to rev-vdW-DF2, so their agreement shows little, and RPBE has no dispersion, so it binds large fragments too weakly. A star marks what is adsorbed. Each fragment is alone in its cell on a clean face, where a film that grows is crowded and rough. Energies are electronic, with no zero-point energy unless they say so. The slab is Mo48Si24, with its lowest 32 atoms held, in a cell of 1.35 nm² by 25 Å, with a dipole correction. Its k-mesh is 2×2 shifted for structures and 3×3 shifted for energies, which are extrapolated from a Gaussian smearing of 0.2 eV. Each energy had a search for lower electronic states. rev-vdW-DF2's also tested for a magnet, and the other methods have spin only where it found one. Wavenumbers are with the slab held still, so by the reduced mass the stretch of a bond to one of its atoms is too low, by up to about half where that atom is much the lighter. Reactants and products are each at their lowest found, and apart, from runs that aren't among those timed here. For a metal complex that any cycle doses, a whole silane, H2, O2, O3 and N2O, that is only among the forms in which it lands from the gas. Free molecules and solids were relaxed in rev-vdW-DF2 too, in cells and meshes of their own, and each method has one cutoff for them and the slab. Atoms count as bonded within 1.22 times the sum of their covalent radii plus 0.1 Å, and hollows of different stacking aren't told apart.", "search": "The learned potential PET-MAD began 18 scans and 40 guesses with the bonds half made, and refined the lowest, which it also tried at 24 other places. Another learned potential climbed from 32 copies of the lowest tops. DFT tried 3 of the lowest paths, and a lower one may exist. Moves between sites and conformers are taken to be faster than the step. One calculator jumped between all these structures, which is the likely cause of any warning on its trajectory's energy.", "known_errors": ["Against 15 barriers of small molecules on Ru, Rh, Ir and NiAl, derived from measurements (three are those of functionals that match molecular beams, one of them RPBE), the mean absolute error was 0.41 eV (46% of the mean size) in rev-vdW-DF2, 0.50 (55%) in r²SCAN+rVV10, 0.35 (39%) in optB88-vdW and 0.16 (18%) in RPBE. On average rev-vdW-DF2 put the 7 from the gas 0.56 eV (77%) too low, the 5 splittings on the surface 0.29 eV (31%) too low and the 3 recombinations 0.28 eV (22%) too high. In rev-vdW-DF2, 29 differences between them of over 0.2 eV (0.87 on average) were 58% off, and 86% had the right sign. So rev-vdW-DF2 missed our pass mark (0.2 eV and 25%, with differences under 50% off and 85% right in sign). RPBE met it. Trends between faces are barely tested. No measured case had a halogen, a precursor or a large ligand, or was on Mo or a silicide.", "A random 162 steps were searched again on PET-MAD alone, about three times as hard and from another seed. In rev-vdW-DF2 its top was over 0.1 eV lower (about 14% of a typical barrier) in 24, and that much higher in 11. Only 10 of the lower ones were converged saddles that lead to the products, and those were at most 0.5 eV lower.", "As a test of the program alone, VASP made r²SCAN+rVV10 single points on the same structures for 1099 steps of smaller fragments without spin. Its barriers differed from our DFT code's by a mean 0.004 eV (0.6% of their mean size), and by at most 0.03."], "outcome": "The top is a saddle that was converged on DFT's forces, with a negative curvature along its mode. DFT relaxations from its two sides gave the structures before and after it. Those could stop at 0.05 eV/Å, so either may be a shelf and no true minimum.", "top_above_the_reactants_eV": {"rev-vdW-DF2": 0.17, "r²SCAN+rVV10": 0.17, "optB88-vdW": 0.14, "RPBE": 0.17, "range": "0.03 eV, 18% of their mean size (0.03 eV without RPBE)"}, "top_above_the_free_molecule_eV": {"rev-vdW-DF2": -2.2, "r²SCAN+rVV10": -2.1, "optB88-vdW": -2.22, "RPBE": -0.62, "range": "1.60 eV, 90% of their mean size (0.12 eV without RPBE)", "signs": "agree"}, "reaction_energy_eV": {"rev-vdW-DF2": -0.54, "r²SCAN+rVV10": -0.52, "optB88-vdW": -0.53, "RPBE": -0.67, "range": "0.15 eV, 27% of their mean size (0.02 eV without RPBE)", "signs": "agree"}, "rates": {"about": "By transition-state theory, at kT/h over the highest in free energy of the top and the two sides, with no tunnelling, diffusion or count of equivalent paths. Where two fragments meet, a constant is per site, and is to be multiplied by both coverages. The adsorbate's atoms vibrate harmonically on a rigid slab, with imaginary modes and those under 50 cm⁻¹ raised to that, which understates the entropy of what is loosely bound.", "°C": [200, 300, 400], "forward": {"rev-vdW-DF2_zero_point_change_to_the_top_eV": -0.01, "rev-vdW-DF2_prefactor_over_the_top_at_300_°C_per_s": "4.1e+12", "log10_rate_constant_per_s": {"rev-vdW-DF2": [10.9, 11.2, 11.4], "r²SCAN+rVV10": [10.8, 11.1, 11.3], "optB88-vdW": [11.2, 11.4, 11.6], "RPBE": [10.9, 11.2, 11.4], "range": [0.4, 0.3, 0.3], "range_without_RPBE": [0.4, 0.3, 0.3]}}, "backward": {"rev-vdW-DF2_zero_point_change_to_the_top_eV": 0.0, "rev-vdW-DF2_prefactor_over_the_top_at_300_°C_per_s": "1.8e+12", "log10_rate_constant_per_s": {"rev-vdW-DF2": [4.8, 6.1, 7.0], "r²SCAN+rVV10": [4.8, 6.1, 7.1], "optB88-vdW": [5.1, 6.4, 7.3], "RPBE": [3.4, 4.9, 6.0], "range": [1.7, 1.5, 1.3], "range_without_RPBE": [0.3, 0.3, 0.3]}}, "from_the_gas": {"about": "Of an ideal gas that is trapped at every collision, and then either leaves or takes this step, on 15 sites a nm².", "collisions_per_site_and_s_at_10_Pa": [3900.0, 3500.0, 3300.0], "log10_chance_per_collision": {"rev-vdW-DF2": [0.0, 0.0, 0.0], "r²SCAN+rVV10": [0.0, 0.0, 0.0], "optB88-vdW": [0.0, 0.0, 0.0], "RPBE": [0.0, -0.2, -0.6], "range": [0.0, 0.2, 0.6], "range_without_RPBE": [0.0, 0.0, 0.0]}}}, "in_rev-vdW-DF2": {"apart": {"SiFI3*": "Si to 1 Si; I to 1 Mo (×3)", "SiFI2*": "Si to 1 Mo and 1 Si; I to 1 Mo (×2)", "I*": "I to 1 Mo and 1 Si"}, "along_the_path": {"before": {"eV_against_the_top_on_the_structures_mesh": -0.09, "parting_Si2–I3_Å": 2.77, "bonded": "Si to 1 Si; I to 1 Mo (×3)"}, "top": {"eV_against_the_top_on_the_structures_mesh": 0.0, "parting_Si2–I3_Å": 3.37, "bonded": "Si to 1 Si; I to 1 Mo and 1 Si; I to 1 Mo (×2)"}, "after": {"eV_against_the_top_on_the_structures_mesh": -0.01, "parting_Si2–I3_Å": 3.67, "bonded": "Si to 1 Si; I to 1 Mo and 1 Si; I to 1 Mo (×2)"}}, "at_the_top": {"bonds_to_the_slab_Å": {"Si2–Si(s)": [2.41], "I3–Si(s)": [2.85], "I3–Mo(s)": [2.92], "I4–Mo(s)": [2.96], "I5–Mo(s)": [3.05]}, "own_bonds_Å": {"F1–Si2": 1.62, "Si2–I4": 2.61, "Si2–I5": 2.61}, "bader_charge_e": -0.64, "bader_charges_e": {"F1": -0.86, "Si2": 1.28, "I3": -0.36, "I4": -0.36, "I5": -0.34}, "work_function_eV": {"clean": 4.7, "with_it": 4.89}, "d_band_centre_of_the_bonded_atoms_when_clean_eV": -0.28, "largest_move_of_a_slab_atom_Å": 0.12, "wavenumbers_cm-1": "37i 34 39 44 50 68 79 83 99 124 150 174 262 319 811", "structure_Å": "F1 0.00 0.00 3.84; Si2 0.56 0.09 2.33; I3 -2.56 1.34 2.20; I4 2.11 -2.01 2.37; I5 1.97 2.29 2.46; Si(s) -0.13 -0.46 0.08; Mo(s) -2.48 0.39 -0.56; Si(s) -4.11 2.33 0.01; Mo(s) 1.54 -2.44 -0.50; Mo(s) 2.35 2.94 -0.49"}}, "run_times": ["a search for a fragment's poses with the learned potential PET-MAD (77 atoms): 806 s on 16 vCPUs (AMD EPYC).", "a search for a step's saddles with the learned potential PET-MAD (77 atoms): 805 s on 16 vCPUs (Intel Xeon).", "rev-vdW-DF2 search for a saddle and its ends in our DFT code, with the learned potential PET-MAD choosing the steps, 2 runs (77 atoms): 1,300 to 1,584 s each on 16 vCPUs (Intel Xeon).", "rev-vdW-DF2 relaxation of a slab in our DFT code (72 atoms): 31 s on 16 vCPUs (AMD EPYC).", "rev-vdW-DF2 single point on a slab in our DFT code, with a search for lower electronic states, 3 runs (72 to 77 atoms): 15 to 595 s each on 16 vCPUs (AMD EPYC, Intel Xeon).", "r²SCAN+rVV10 single point on a slab in our DFT code, with a search for lower electronic states, 2 runs (72 to 77 atoms): 108 to 178 s each on 16 vCPUs (AMD EPYC).", "optB88-vdW single point on a slab in our DFT code, with a search for lower electronic states, 2 runs (72 to 77 atoms): 43 to 66 s each on 16 vCPUs (AMD EPYC).", "RPBE single point on a slab in our DFT code, with a search for lower electronic states, 2 runs (72 to 77 atoms): 35 to 64 s each on 16 vCPUs (AMD EPYC, Intel Xeon).", "searches for saddles and their ends with a learned potential, and not DFT (77 atoms): 5 s on one shared H100.", "rev-vdW-DF2 force constants of an adsorbate by finite differences in our DFT code (77 atoms): 369 s on 16 vCPUs (AMD EPYC)."]}